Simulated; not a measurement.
{"formula": "YFePd6", "space_group": "P4/mmm", "property": "optical response and colour of a metal", "method": {"name": "r²SCAN", "program": "dft", "known_error": "In our tests on 21 metals, its reflectance near 633 nm missed the measured one by 4 percentage points in the median, but by 19 to 28 in copper, TiN and AuAl₂, and in an earlier test by 38 in VN."}, "notes": ["The spectrum is that of independent particles, without local fields or spin–orbit coupling. The free electrons' damping isn't calculated, but taken as 0.1 eV. The transitions between bands are smeared by 0.1 eV, and their lifetimes, which would smooth peaks and dips, are left out.", "A reflectance is a flat surface's at normal incidence, and the colour is that of its mirror reflection in daylight. They and ε are means over polarisations. The film is free-standing and has that mean ε, and the sunlight is AM1.5G. The sphere is far smaller than the wavelength, and a value for a range is a mean over photon energy. The dip is the lowest clear local minimum from 390 to 750 nm, and its place is only rough.", "These are the figures of the magnetic order that is given, and can change much with that order. The plasma energy and colour can be far off if the moments are false.", "The lowest plasmon is taken as the first energy at which ε₁ rises through zero with an ε₂ under 2, or under 5 if that zero is sharp. The strongest peak of energy loss can lie far higher. Over 8 eV ε₁ often grazes zero, so the plasmon can be many eV wide, and another zero could have counted. Its energy hasn't been tested against measurement.", "The remaining notes are on the crystal's structure and ground state.", "r²SCAN puts the magnetic metals Cr, Fe and Co too low in energy beside many of their compounds, so one that has been made can seem unstable, most of all where that element is among its competing phases.", "r²SCAN can give a metal moments that are too large, or that the real one lacks, and can choose the wrong order."], "values": {"unscreened_plasma_energy_of_free_electrons_eV": 3.88, "least_unscreened_plasma_energy_over_polarisations_eV": 3.67, "polarisation_of_plasmon_and_onset": "none, as they are those of the mean ε", "lowest_plasmon_eV": 8.64, "interband_onset_eV": null, "reflectance_percent": {"450 nm": 58, "550 nm": 52, "633 nm": 50, "650 nm": 51}, "permittivity_at_633_nm": {"ε1": 2.9, "ε2": 18}, "dip_in_reflectance": {"wavelength_nm": 610, "reflectance_percent": 49}, "interband_ε2": {"0.5 eV": 39, "0.75 eV": 39, "1 eV": 38, "1.25 eV": 39, "1.5 eV": 28, "2 eV": 18, "3 eV": 21, "5 eV": 7.1}, "colour_CIELAB": {"L*": 77, "a*": 0, "b*": -6, "C*": 6}, "sunlight_absorbed_by_an_opaque_piece_percent": 41, "daylight_through_a_10_nm_film_percent": 21, "width_of_hyperbolic_range_eV": 0.0, "absorption_of_a_small_sphere_in_water_um2_per_um3": {"400 to 700 nm": 11, "700 to 1350 nm": 4.8}, "mean_interband_ε2_from_800_to_2500_nm": 37}, "structure": {"cell": {"a": 4.002, "c": 7.897}, "sites": [["Y", "1a", 0, 0, 0], ["Fe", "1b", 0, 0, 0.5], ["Pd", "1c", 0.5, 0.5, 0], ["Pd", "1d", 0.5, 0.5, 0.5], ["Pd", "4i", 0, 0.5, 0.2687]], "relaxed_in": "r²SCAN", "starting_structure": "a calculated one from the Alexandria database"}, "ground_state": {"method": "r²SCAN", "program": "dft", "energy_above_hull_meV_per_atom": 31, "magnetic_order": "ferromagnetic"}, "notes_on_the_results": {"notes": ["The free electrons' plasma energy is 3.88 eV (4.0 across c and 3.7 along c). The mean ε₁ first rises through zero at 0.65 eV, but with an ε₂ of 41 that is too damped to count as a plasmon. The lowest zero that is sharp, or has little loss, is the plasmon at 8.64 eV.", "Up to 8 eV, the mean ε₂ of the transitions between bands has a local peak of 24 at 2.7 eV. It is already over 1 at 0.3 eV, the lowest energy that is looked at, so no onset is given. A clear window, in which it stays under 1 just above the plasmon, is looked for only where the plasmon lies under 5 eV.", "The absorption of a small sphere of it in water has no strong, clear peak between 0.5 and 5 eV, but rises to 75 μm² per μm³ by 5 eV. The sphere's plasmon needs ε₁ near −3.5 and a small ε₂.", "From 1.68 eV to 1.88 eV, ε₁ is negative for one polarisation and positive for another, and that is the widest of several such stretches. But to count as hyperbolic it has to be larger in size than ε₂ in both, and no such range is 0.05 eV wide. Within that stretch it comes nearest at 1.76 eV, where ε is −2.2 + 20i across c and 2.1 + 19i along c."]}, "run_times": {"this_property": ["r²SCAN single point with independent-particle optics (8 atoms, 784 k-points, 196-point k-mesh for the optics, 150 bands, k·p interpolation between the k-points, spin-polarised): 2.8 min on 4 vCPUs (AMD EPYC)."]}}